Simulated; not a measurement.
{"formula": "Sr2Au2Al", "space_group": "C2/c", "property": "relaxed structure and formation energy", "method": {"name": "r²SCAN", "program": "our DFT code", "known_error": "On alloys and other crystals with few anions or none in our tests, it missed measured formation enthalpies by 0.05 eV per atom and volumes by 1.5% on average. Its competing phases and elements may have used any of our builds. Put on one zero, their energies agreed within 0.13 meV per atom in nine of ten, but about one magnetic run in fifty ended in another state."}, "notes": ["A learned potential took the relaxation's first steps, and DFT finished it. No distortion of lower symmetry was looked for, except any that an order of spins or orbitals brings, so the crystal may be unstable against one.", "The values with spin–orbit coupling rest on a further run, with no atom moved. All the others leave it out. In our tests on six compounds, our DFT code and VASP differed by 0.01 eV per atom on average in the coupling's effect on the formation energy.", "The hull is built from a list of measured and predicted phases of these elements, in the same method. Most of those were relaxed by a learned potential and then loosely by DFT, which in a few left the potential's cell as it was.", "In our tests the cohesive energies of 22 transition metals missed by 0.4 eV per atom on average, and a compound carries its elements' errors in proportion.", "The states at the Fermi level are averaged over about 0.1 eV.", "The formation energy is relative to fcc Sr (ferromagnetic in r²SCAN, unlike the real metal; the moments lower that metal by about 8 meV per Sr atom), fcc Au and fcc Al."], "structure": {"cell": {"a": 10.838, "b": 6.166, "c": 8.095, "beta": 102.6}, "sites": [["Sr", "8f", 0.1525, 0.1266, 0.1519], ["Au", "8f", 0.1253, 0.3655, 0.5037], ["Al", "4e", 0, 0.6122, 0.25]], "relaxed_in": "r²SCAN", "before_relaxation": {"source": "a calculated one from the Alexandria database", "space_group": "C2/c", "cell": {"a": 10.865, "b": 6.193, "c": 8.177, "beta": 102.47}, "sites": [["Sr", "8f", 0.1518, 0.1264, 0.1515], ["Au", "8f", 0.1267, 0.3676, 0.5038], ["Al", "4e", 0, 0.6156, 0.25]]}}, "values": {"formation_energy_eV_per_atom": -0.689, "energy_above_hull_meV_per_atom": 49, "cohesive_energy_eV_per_atom": 3.49, "band_gap_eV": 0.0, "states_at_fermi_level_per_eV_per_atom": 0.6, "unenhanced_sommerfeld_coefficient_mJ_per_K2_per_mol_of_atoms": 1.42, "density_g_per_cm3": 7.5, "volume_Å3_per_atom": 26.4, "magnetic_order": "none", "formation_energy_with_spin_orbit_eV_per_atom": -0.702, "band_gap_with_spin_orbit_eV": 0.0, "states_at_fermi_level_with_spin_orbit_per_eV_per_atom": 0.59, "dimensions_of_bonding": 3, "is_polar": false, "nearest_neighbours_Å": {"Au–Al": 2.65, "Sr–Au": 3.25}, "neighbours": {"Sr": "6 Au at 3.25 to 3.36 Å, 4 Al (1 at 3.59, 2 at 3.68 and 1 at 3.74 Å) and 5 Sr (3 at 3.88, 1 at 3.97 and 1 at 3.98 Å)", "Au": "2 Al at 2.65 and 2.68 Å (107° apart), 2 Au at 3.07 and 3.17 Å and 6 Sr at 3.25 to 3.36 Å", "Al": "4 Au (2 at 2.65 and 2 at 2.68 Å) and 8 Sr (2 at 3.59, 4 at 3.68 and 2 at 3.74 Å)"}, "lowest_mixture_of_other_formulas": [{"formula": "SrAuAl", "space_group": "P2_13", "share_of_atoms": 0.6, "formation_energy_eV_per_atom": -0.682, "structure_is_from": "Alexandria"}, {"formula": "SrAu", "space_group": "P2_1/m", "share_of_atoms": 0.4, "formation_energy_eV_per_atom": -0.822, "structure_is_from": "the Materials Project"}], "energy_above_that_mixture_meV_per_atom": 49}, "notes_on_the_results": {"notes": ["Another structure of this formula, one from Alexandria in space group C2/m, lies 11 meV per atom below the crystal. That structure has a formation energy of −0.700 eV per atom and 26.8 Å³ per atom, and is listed with 10 atoms in its primitive cell. On its own mesh of k-points, that structure's gap is zero in r²SCAN.", "No lower state came from starting with parallel or opposed spins."]}, "run_times": {"relaxation_and_ground_state": ["The learned potential PET-MAD, first guess at the structure, which DFT may not use (10 atoms): 9 s on 4 vCPUs (AMD EPYC).", "Our DFT code, r²SCAN single point, 2 runs (10 atoms): 14 s (120 k-points, light settings) and 28 s (36 k-points, spin-polarised) on 4 vCPUs (Intel Xeon).", "Our DFT code, r²SCAN single point, 9 runs: from 7 s (10 atoms, 120 k-points, spin-polarised, light settings) to 20 s (20 atoms, 60 k-points, spin-polarised, light settings) on 16 vCPUs, summing to 1.9 min.", "Our DFT code, r²SCAN relaxation (10 atoms, 144 k-points, 6 steps): 16 s on 16 vCPUs (Intel Xeon).", "Our DFT code, r²SCAN single point with band energies (10 atoms, 192 k-points, bands at 252 k-points): 29 s on 16 vCPUs (Intel Xeon).", "Our DFT code, r²SCAN single point with density of states (10 atoms, 75 k-points, 600-point k-mesh for the density of states): 14 s on 16 vCPUs (Intel Xeon).", "Our DFT code, r²SCAN+SOC single point with density of states (10 atoms, 75 k-points, 600-point k-mesh for the density of states): 45 s on 16 vCPUs (Intel Xeon).", "Together these used 62 vCPU-minutes."]}}